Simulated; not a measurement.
{"formula": "Nb3SBr4Cl3", "space_group": "P3m1", "property": "relaxed structure and formation energy", "method": {"name": "r²SCAN+rVV10", "program": "dft", "known_error": "On layered crystals in our tests, it missed measured formation enthalpies by 0.08 eV per atom and volumes by 1.9% on average. Its competing phases and elements may have used any of our builds. Put on one zero, their energies agreed within 0.13 meV per atom in nine of ten, but about one magnetic run in fifty ended in another state."}, "notes": ["A learned potential took the relaxation's first steps, and DFT finished it. No distortion of lower symmetry was looked for, except any that an order of spins or orbitals brings, so the crystal may be unstable against one.", "The hull is built from a list of measured and predicted phases of these elements, in the same method. Most of those were relaxed by a learned potential and then loosely by DFT, which in a few left the potential's cell as it was.", "In our tests the cohesive energies of 22 transition metals missed by 0.4 eV per atom on average, and a compound carries its elements' errors in proportion.", "A label such as Br1 counts that element's sites, in the structure's order.", "The formation energy is relative to bcc Nb, orthorhombic S₈, solid Br₂ and Cl₂ molecules.", "Our list of phases has no other structure of this formula, so none was compared."], "caution": "Some of these results are doubtful; see the notes after them.", "structure": {"cell": {"a": 7.018, "c": 6.182}, "sites": [["Nb", "3d", 0.1347, 0.8653, 0], ["S", "1a", 0, 0, 0.2815], ["Br", "1b", "1/3", "2/3", 0.7659], ["Br", "3d", 0.5024, 0.4976, 0.2346], ["Cl", "3d", 0.8346, 0.1654, 0.7484]], "relaxed_in": "r²SCAN+rVV10", "before_relaxation": {"source": "a calculated one, made by putting other elements into a structure from the Materials Project or the Crystallography Open Database and relaxing it with the learned potential PET-OMat", "space_group": "P3m1", "cell": {"a": 7.127, "c": 6.905}, "sites": [["Nb", "3d", 0.1346, 0.8654, 0], ["S", "1a", 0, 0, 0.252], ["Br", "1b", "1/3", "2/3", 0.7899], ["Br", "3d", 0.5013, 0.4987, 0.21], ["Cl", "3d", 0.8384, 0.1616, 0.7696]]}}, "values": {"formation_energy_eV_per_atom": -1.402, "energy_above_hull_meV_per_atom": 0, "cohesive_energy_eV_per_atom": 4.43, "band_gap_eV": 1.03, "gap_is_direct": true, "least_direct_gap_eV": 1.03, "density_g_per_cm3": 4.64, "volume_Å3_per_atom": 23.97, "magnetic_order": "none", "dimensions_of_bonding": 2, "is_polar": true, "nearest_neighbours_Å": {"Nb–S": 2.39, "Nb–Cl": 2.42, "Nb–Br": 2.68}, "neighbours": {"Nb": "1 S at 2.39 Å, 2 Cl at 2.42 Å, 3 Br (2 at 2.68 and 1 at 2.81 Å) and 2 Nb at 2.84 Å [NbSCl₂Br₃ octahedron, angles 80 to 107°]", "S": "3 Nb at 2.39 Å", "Br1": "3 Nb at 2.81 Å", "Br2": "2 Nb at 2.68 Å (102° apart)", "Cl": "2 Nb at 2.42 Å (72° apart)"}, "lowest_mixture_of_other_formulas": [{"formula": "Nb3SBr7", "space_group": "P3m1", "share_of_atoms": 0.571, "formation_energy_eV_per_atom": -1.196, "structure_is_from": "the Materials Project"}, {"formula": "Nb3SCl7", "space_group": "P3m1", "share_of_atoms": 0.429, "formation_energy_eV_per_atom": -1.661, "structure_is_by_analogy": true}], "energy_above_that_mixture_meV_per_atom": -7}, "notes_on_the_results": {"notes": ["Through its 1 S, 3 Br and 2 Cl, Nb shares edges with 4 Nb.", "The strongest bonds, judged by their lengths, form layers, and the shortest contact between those is S–Cl at 3.52 Å.", "No lower state came from starting with parallel or opposed spins.", "The band gap is direct, at M.", "At its size, the gap in r²SCAN+rVV10 is typically 20 to 40% too narrow, by our tests, and can be under half the real one."]}, "run_times": {"relaxation_and_ground_state": ["The learned potential PET-MAD, first guess at the structure, which DFT may not use (11 atoms): 21 s on 4 vCPUs (Intel Xeon).", "r²SCAN+rVV10 single point, 3 runs (11 atoms): from 7 s (36 k-points, light settings) to 21 s (48 k-points, spin-polarised) on 4 vCPUs (Intel Xeon), summing to 43 s.", "r²SCAN+rVV10 relaxation, 3 runs (11 atoms): from 13 s (80 k-points, 2 steps) to 26 s (80 k-points, 7 steps) on 4 vCPUs (Intel Xeon 6975P-C), summing to 56 s.", "r²SCAN+rVV10 single point with band energies, 2 runs (11 atoms, 48 k-points): 17 s (bands at 56 k-points) and 26 s (bands at 31 k-points) on 4 vCPUs.", "Together these used 11 vCPU-minutes."]}}